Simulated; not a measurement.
{"formula": "Sc5GeBi2", "space_group": "Pnma", "property": "relaxed structure and formation energy", "method": {"name": "r²SCAN", "program": "dft", "known_error": "On compounds other than oxides and halides in our tests, it missed measured formation enthalpies by 0.06 eV per atom and volumes by 1.6% on average. Its competing phases and elements may have used any of our builds. Put on one zero, their energies agreed within 0.13 meV per atom in nine of ten, but about one magnetic run in fifty ended in another state."}, "notes": ["A learned potential took the relaxation's first steps, and DFT finished it. No distortion of lower symmetry was looked for, except any that an order of spins or orbitals brings, so the crystal may be unstable against one.", "The values with spin–orbit coupling rest on a further run, with no atom moved and the spins started along c. All the others leave it out. In our tests on four compounds of Pb, formation energies lay 0.12 eV per atom below measured enthalpies on average without the coupling, and 0.03 below with it.", "The hull is built from a list of measured and predicted phases of these elements, in the same method. Most of those were relaxed by a learned potential and then loosely by DFT, which in a few left the potential's cell as it was.", "In our tests the cohesive energies of 22 transition metals missed by 0.4 eV per atom on average, and a compound carries its elements' errors in proportion.", "Without spin–orbit coupling, which lowers free atoms of Tl, Pb, Bi and Po, the cohesive energy is too high.", "The states at the Fermi level are averaged over about 0.1 eV.", "A label such as Sc1 counts that element's sites, in the structure's order.", "The formation energy is relative to hcp Sc (ferromagnetic in r²SCAN, unlike the real metal; the moments lower that metal by about 40 meV per Sc atom), diamond Ge and rhombohedral Bi.", "Our list of phases has no other structure of this formula, so none was compared."], "caution": "Some of these results are doubtful; see the notes after them.", "structure": {"cell": {"a": 11.265, "b": 8.709, "c": 7.564}, "sites": [["Sc", "4c", 0.003, 0.25, 0.037], ["Sc", "4c", 0.2154, 0.25, 0.333], ["Sc", "4c", 0.2917, 0.25, 0.859], ["Sc", "8d", 0.0615, 0.0579, 0.6817], ["Ge", "4c", 0.4753, 0.25, 0.0927], ["Bi", "8d", 0.1742, 0.5107, 0.0681]], "relaxed_in": "r²SCAN", "before_relaxation": {"source": "a guess, made by putting other elements into another crystal's structure, and relaxing or resizing it with learned potentials", "space_group": "Pnma", "cell": {"a": 11.25, "b": 8.706, "c": 7.618}, "sites": [["Sc", "4c", 0.0037, 0.25, 0.0332], ["Sc", "4c", 0.2166, 0.25, 0.3284], ["Sc", "4c", 0.2958, 0.25, 0.8567], ["Sc", "8d", 0.0605, 0.0568, 0.6812], ["Ge", "4c", 0.4769, 0.25, 0.0963], ["Bi", "8d", 0.1751, 0.5102, 0.0644]]}}, "values": {"formation_energy_eV_per_atom": -0.791, "energy_above_hull_meV_per_atom": 0, "cohesive_energy_eV_per_atom": 4.36, "band_gap_eV": 0.0, "states_at_fermi_level_per_eV_per_atom": 0.71, "unenhanced_sommerfeld_coefficient_mJ_per_K2_per_mol_of_atoms": 1.68, "density_g_per_cm3": 6.4, "volume_Å3_per_atom": 23.19, "magnetic_order": "ferromagnetic", "kind_of_order_is_decided_in_this_method": false, "net_moment_μB_per_formula_unit": 1.72, "formation_energy_with_spin_orbit_eV_per_atom": -0.769, "band_gap_with_spin_orbit_eV": 0.0, "states_at_fermi_level_with_spin_orbit_per_eV_per_atom": 0.7, "dimensions_of_bonding": 3, "is_polar": false, "nearest_neighbours_Å": {"Sc–Ge": 2.72, "Sc–Bi": 2.99}, "neighbours": {"Sc1": "1 Ge at 2.82 Å, 4 Bi at 2.99 Å and 7 Sc at 3.23 to 3.52 Å", "Sc2": "2 Ge at 2.76 and 3.45 Å, 4 Bi (2 at 3.01 and 2 at 3.06 Å) and 5 Sc at 3.28 to 3.69 Å", "Sc3": "1 Ge at 2.72 Å, 4 Bi (2 at 3.06 and 2 at 3.07 Å) and 6 Sc at 3.36 to 3.69 Å", "Sc4": "2 Ge at 2.80 and 2.84 Å (110° apart), 3 Bi (1 at 3.13, 1 at 3.24 and 1 at 3.29 Å) and 7 Sc at 3.23 to 3.57 Å", "Ge": "8 Sc (7 at 2.72 to 2.84 and 1 at 3.45 Å) [triangular dodecahedron]", "Bi": "9 Sc at 2.99 to 3.29 Å"}, "lowest_mixture_of_other_formulas": [{"formula": "Sc5Bi3", "space_group": "Pnma", "share_of_atoms": 0.667, "formation_energy_eV_per_atom": -0.711, "structure_is_from": "the Materials Project"}, {"formula": "Sc5Ge3", "space_group": "P6_3/mcm", "share_of_atoms": 0.333, "formation_energy_eV_per_atom": -0.919, "structure_is_from": "the Materials Project"}], "energy_above_that_mixture_meV_per_atom": -10}, "notes_on_the_results": {"notes": ["The relaxed crystal is itself among the listed phases, one built by analogy with a form of Ce₅GeBi₂.", "The magnetic order is undecided, since the lowest states are too close to rank with confidence. DFT often gives a metal weak moments that the real one lacks, so this one's may not be real."]}, "run_times": {"relaxation_and_ground_state": ["The learned potential PET-MAD, first guess at the structure, which DFT may not use (32 atoms): 6 s on 4 vCPUs (AMD EPYC).", "r²SCAN single point, 91 runs: from 9 s (32 atoms, 54 k-points, light settings) to 7.0 min (32 atoms, 54 k-points, spin-polarised, light settings) on 16 vCPUs, summing to 2.7 h.", "r²SCAN relaxation, 2 runs (32 atoms, spin-polarised, 5 steps): 2.5 min (72 k-points) and 5.6 min (120 k-points) on 16 vCPUs (Intel Xeon).", "r²SCAN single point with band energies (32 atoms, 120 k-points, bands at 93 k-points, spin-polarised): 2.9 min on 16 vCPUs (Intel Xeon).", "r²SCAN single point with density of states (32 atoms, 36 k-points, 288-point k-mesh for the density of states, spin-polarised): 55 s on 16 vCPUs (Intel Xeon).", "r²SCAN+SOC single point with density of states (32 atoms, 36 k-points, 288-point k-mesh for the density of states): 4.5 min on 16 vCPUs (Intel Xeon).", "Together these used 47 vCPU-hours."]}}